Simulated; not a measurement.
{"property": "capture of carriers at a defect's level", "host": "monoclinic HfO₂", "formula": "HfO2", "space_group": "P2_1/c", "defect": "C on a site of O next to La on a site of Hf", "symbol": "C_O–La_Hf", "level": "(-1/-2)", "lies_on": "site 1 of O's 2 kinds (4 Hf at a mean 2.20 Å in the crystal)", "method": "Every value is calculated by DFT, and not measured, in our plane-wave PAW DFT code. Each is under its method's name: the screened hybrid HSE06; DD-r²SCAN, which is r²SCAN with a share of 1/ε∞ = 0.22 of unscreened exact exchange; the middle-range hybrid HISS; or plain r²SCAN, whose gap is too narrow. The cell has 144 sites, on r²SCAN's lattice, with one mean-value k-point and smooth cutoffs centred on 510 eV (HSE06 and HISS) and 540 eV (DD-r²SCAN and r²SCAN). Each charge's start came from a search of many sites, shapes and spins in r²SCAN and HSE06, on an earlier build. HSE06 relaxed those starts. To find two states that a downhill path joins, one charge's structure is then given the other charge and relaxed. Each method relaxed both states at those spins, and followed each along the line through the minima, with closed shells kept unpolarised. Lower electronic states were searched for at both minima's structures, and not at the other points. The points take a looser SCF tolerance than the default, which moved a test's energy by under 0.2 meV. Where the carrier leaves its orbital on the defect, the difference of the two curves is extended as a straight line. Levels have Kumagai and Oba's correction (Phys. Rev. B 89, 195205), and count from that method's own band edges. The ions beyond the cell are added, as a second vibration that a point charge displaces, to the relaxation energies, Huang–Rhys factors, light, barriers and cross-sections. Cross-sections follow Alkauskas, Yan and Van de Walle (Phys. Rev. B 90, 075202), on each method's anharmonic curves. All take HSE06's electron–phonon coupling with the bands within 26 meV of the edge, uncorrected for the cell's charge, and a point charge's Sommerfeld factor at HSE06's harmonic mean mass. That analysis is by our own code. There is no spin–orbit coupling, dispersion term, vibrational entropy or narrowing of the gap by vibrations.", "lab_check": {"result": "This kind missed most of the marks that were set before it was compared with measurements. Only its levels passed. The figures are HSE06's, mostly for Si, Ge and GaN, and no gate oxide or silicon nitride was checked.", "levels": "Passed in HSE06 and DD-r²SCAN, and missed in the other two. 55 of 57 were found, and missed by 0.13 eV on average (10% of the gap), and by up to 0.67. DD-r²SCAN's missed by 0.13, HISS's by 0.18 and r²SCAN's by 0.28. Differences within a host missed by 0.14 eV, which is 90% of their mean size, though those over 0.2 eV had the right sign in 93% of pairs. The only three in oxides (Ga₂O₃ and ZnO) were all about 0.4 eV too shallow (34 to 71% of their depth). HSE06's gaps of GaN and AlN are 8% too narrow, and the other hybrids' 5 to 16% too wide. Oxides' gaps may be further off.", "relaxation_energies": "Missed. 20 were too large by 0.17 eV on average (53% of the measured mean), as an offset and not a factor, and the other hybrids' were larger still. In GaN about 0.07 eV of that comes from how the measured ones are defined. Changes within a host were good to 28%, and those over 0.1 eV had the right sign in 96% of pairs. Ten phonon energies were 37% too low, largely as they leave out the ions beyond the cell.", "light": "Missed. All 16 energies were too low, by 0.45 eV on average (17%; DD-r²SCAN's missed by 12% and HISS's by 11%) and by up to 1.3 in ZnO, though changes over 0.2 eV within a host all had the right sign. Ten widths in GaN were within 11% on average, but their order was unreliable.", "cross_sections": "Missed badly. 30 of 44 got a value. The 16 that release under three times their relaxation energy were off by a median factor of 10, and by up to 10⁵. The other 14 were off by a median factor of about 6,000, and by up to 10¹⁰ or more, nearly all too low, as were all 7 at attractive centres.", "barriers": "Missed. The cross-sections' own had a value for only 11, which missed by 0.02 eV on average, or as much as their size. Of the 16 classical barriers on the curves, 8 were under 0.1 eV, and the rest were 0.12 to 2.3 eV. So a high barrier or a small cross-section here doesn't show that the real capture is slow."}, "known_error": "A random sample, of 69 levels of 25 defects, was repeated in HSE06 in a cell about twice as large, at one k-point. In gaps over 2 eV the levels moved by 0.3% of the gap on average, the relaxation energies by 1.5% of their mean and the barriers by 5% of theirs. In narrower gaps those were 1.3%, 7% and 27%, the last mostly in a few cases. Cross-sections typically moved under twofold, but at worst by over 10⁵ (in Ge). By the later, fuller set of those repeats, about one in nine distances between the minima, and one in seven Huang–Rhys factors, moved by 10% or more. Searching 26 crossings in all coordinates changed their barriers by about 20% of their mean, and lowered 5 by over 0.1 eV. In a small cell, VASP's HSE06 repeated 172 sums of the two relaxation energies to 0.3% of their mean in the wider gaps, and to 0.5% in the narrower. In one more it ended in another electronic state, and was 55% higher. A barrier that rests on an extended curve is rough. Searching 61 defects again, with three times the random moves, found a lower state at 7 of their 183 stable charges (4%).", "definitions": "Q is the mass-weighted distance along the straight line from the higher charge's minimum (x = 0) to the lower's (x = 1). A charge's relaxation energy is its energy at the other's structure above its own minimum. Its phonon energy is from the cell's curvature along Q about that minimum, and its Huang–Rhys factor counts the phonons in its relaxation. A barrier on the curves is the least classical energy at which the two states meet, with the carrier at its band's edge. Tunnelling or a crossing off the line can make a real activation energy far lower, and a repulsive centre's field adds to it. Marcus's is (released − λ)²/4λ, for the mean relaxation energy λ, where the two are within twofold. A capture is inverted if it releases more than the final charge's relaxation energy. Light's energies are vertical ones, between the level and that band's edge. They're given where they lie in the gap and both charges keep the carrier on the defect, and don't show that it glows. A width is at half height, for a Gaussian. It takes one vibration along the line for all those in the cell, and so is narrower than they would give wherever soft and stiff ones both take part. A cross-section is for direct capture by many phonons alone, into one final structure, and is the coefficient over √(3kT/m), with the density-of-states mass. It leaves out capture through excited or hydrogen-like states, other vibrations, Auger capture and light, so a real one can be far larger. The carrier is taken to be in its band, though many oxides trap holes by themselves. A host's atom between the sites, with an empty site beside it, has sometimes just swung aside by about 1 Å, with its bonds whole. A small v is a vacancy.", "notes_with_values_in_HSE06_unless_they_name_another_method": ["In this host HSE06 traps a hole with no defect, about 0.11 eV from its band's edge. So a defect binds one only by as much as its level is deeper than that.", "Some of these results are doubtful; see the notes after them."], "band_gap_eV": {"HSE06": 5.72, "DD-r²SCAN": 6.58, "HISS": 6.58, "r²SCAN": 4.59}, "level_above_valence_band_eV": {"HSE06": 3.94, "DD-r²SCAN": 4.25, "HISS": 4.51, "r²SCAN": 3.0}, "distance_between_the_minima_u½Å": {"HSE06": 5.68, "DD-r²SCAN": 5.65, "HISS": 5.67, "r²SCAN": 5.69}, "longest_move_of_an_atom_Å": {"HSE06": 0.53, "DD-r²SCAN": 0.53, "HISS": 0.53, "r²SCAN": 0.53}, "part_of_each_relaxation_energy_from_ions_beyond_the_cell_eV": 0.28, "states": [{"charge": -1, "net_spin_μB": 0, "structure_in_HSE06": "One La lies on a 7-fold site of Hf, with 6 O at 2.25 to 2.47 Å and 1 C at 2.46 Å. One C lies 0.75 Å from a 4-fold site of O, with 1 O at 1.55 Å, 3 Hf at 2.08 to 2.34 Å and 1 La at 2.46 Å. Those two atoms are 2.46 Å apart.", "relaxation_energy_eV": {"HSE06": 2.05, "DD-r²SCAN": 2.07, "HISS": 2.16, "r²SCAN": 1.79}, "phonon_energy_meV": {"HSE06": 37, "DD-r²SCAN": 37, "HISS": 39, "r²SCAN": 34}, "Huang_Rhys_factor": {"HSE06": 51.0, "DD-r²SCAN": 52.0, "HISS": 52.0, "r²SCAN": 48.0}}, {"charge": -2, "net_spin_μB": 1, "structure_in_HSE06": "One La lies on a 7-fold site of Hf, with 1 C at 2.26 Å and 6 O at 2.26 to 2.47 Å. One C lies on a 4-fold site of O, with 3 Hf at 2.13 to 2.17 Å, 1 La at 2.26 Å and 3 O at 2.40 to 2.68 Å. Those two atoms are 2.26 Å apart.", "relaxation_is_a_rough_one_from_an_extended_curve_in": "HSE06, DD-r²SCAN, HISS and r²SCAN", "relaxation_energy_eV": {"HSE06": 2.66, "DD-r²SCAN": 2.9, "HISS": 2.98, "r²SCAN": 2.53}, "phonon_energy_meV": {"HSE06": 27, "DD-r²SCAN": 28, "HISS": 29, "r²SCAN": 27}, "Huang_Rhys_factor": {"HSE06": 91.0, "DD-r²SCAN": 97.0, "HISS": 97.0, "r²SCAN": 88.0}}], "electron_capture": {"reaction": "C_O–La_Hf(-1) + e⁻ → C_O–La_Hf(-2)", "centre": "repulsive", "energy_released_eV": {"HSE06": 1.78, "DD-r²SCAN": 2.33, "HISS": 2.06, "r²SCAN": 1.58}, "barrier_rests_on_an_extended_curve_in": "HSE06, DD-r²SCAN and HISS", "barrier_on_the_curves_eV": {"DD-r²SCAN": 0.05}, "Marcus's_barrier_eV": {"HSE06": 0.03, "DD-r²SCAN": 0.0, "HISS": 0.03, "r²SCAN": 0.04}, "absorbed_light_that_frees_the_carrier_eV": {"HSE06": 3.83, "DD-r²SCAN": 4.4, "HISS": 4.22, "r²SCAN": 3.37}, "direct_multiphonon_cross_section_at_300_K_cm²": {"HSE06": 1.9e-18, "DD-r²SCAN": 3.4e-17, "HISS": 2.4e-18, "r²SCAN": 8.2e-19}, "its_range_among_the_hybrids_in_decades": 1.3, "in_HSE06": {"coupling_eV_per_u½Å": 0.017, "coupling_taken_at": "C_O–La_Hf(-2)", "Sommerfeld_factor_at_300_K": 0.009, "coefficient_at_300_K_cm³_per_s": 1.8e-11, "cross_section_cm²": {"150 K": 5.5e-20, "450 K": 1e-17}, "its_activation_energy_near_300_K_eV": 0.12}}, "hole_capture": {"reaction": "C_O–La_Hf(-2) + h⁺ → C_O–La_Hf(-1)", "centre": "attractive", "energy_released_eV": {"HSE06": 3.94, "DD-r²SCAN": 4.25, "HISS": 4.51, "r²SCAN": 3.0}, "barrier_on_the_curves_eV": {"HSE06": "not found, as the level stops moving", "DD-r²SCAN": "not found, as the level stops moving", "HISS": "not found, as the level stops moving", "r²SCAN": "not found, as the level stops moving"}, "Marcus's_barrier_eV": {"HSE06": 0.27, "DD-r²SCAN": 0.31, "HISS": 0.37, "r²SCAN": 0.08}, "emitted_light_eV": {"HSE06": 1.89, "DD-r²SCAN": 2.18, "HISS": 2.35, "r²SCAN": 1.21}, "its_width_at_0_K_eV": {"HSE06": 0.44, "DD-r²SCAN": 0.44, "HISS": 0.45, "r²SCAN": 0.42}, "no_cross_section": "The curves give none."}, "agreement_between_methods": {"the_level_lies": {"in the gap's upper half": "HSE06, DD-r²SCAN, HISS and r²SCAN"}, "the_electron's_capture_is": {"not inverted": "HSE06, DD-r²SCAN, HISS and r²SCAN"}, "the_hole's_capture_is": {"inverted": "HSE06, DD-r²SCAN, HISS and r²SCAN"}, "range_of_λ_among_the_hybrids_as_percent_of_its_mean": 9}, "atoms_in_HSE06": {"orbital_that_takes_the_carrier": "By Löwdin's projections at x = 0.4 and one k-point, which can make like atoms differ, it has 36% on C1 (mostly p), 18% on O1 (mostly p), 11% on La1 (mostly d) and 11% on Hf3 (mostly d), and 2% on the half of the atoms that is furthest from the defect.", "bonds_and_near_distances_that_change_most_Å_from_-1_to_-2": ["O1–C1 1.553 → 2.403", "Hf4–O1 2.234 → 1.990", "O10–La1 3.402 → 3.645", "La1–C1 2.456 → 2.261", "Hf3–C1 2.337 → 2.156", "Hf2–O11 2.116 → 2.251"], "columns": "atom | place at x = 0, in Å from the defect's middle | move to x = 1, in Å | moments at x = 0 and 1, in μB | Bader charges likewise", "nearest_atoms": ["La1 | 0.64 0.73 0.76 | 0.05 0.09 0.11 | 0.00 0.15 | 2.12 2.07", "C1 | -0.64 -0.73 -0.76 | 0.50 0.04 0.14 | 0.00 0.50 | -1.11 -1.59", "O1 | -1.98 -1.15 -1.41 | -0.39 0.13 -0.02 | 0.00 0.08 | -1.22 -1.33", "Hf1 | -1.65 -1.81 0.71 | 0.05 0.10 -0.16 | 0.00 0.04 | 2.60 2.63", "Hf2 | -1.08 0.67 -2.29 | -0.03 -0.17 0.14 | 0.00 0.04 | 2.62 2.65", "O2 | 2.60 -0.25 1.30 | 0.03 -0.01 0.00 | 0.00 0.00 | -1.35 -1.35", "O3 | 1.89 2.57 0.15 | 0.00 0.04 0.00 | 0.00 0.00 | -1.35 -1.35", "Hf3 | 1.00 -2.11 -1.69 | 0.08 0.00 0.00 | 0.00 0.07 | 2.70 2.67", "O4 | -0.54 -0.78 2.25 | -0.03 0.02 -0.01 | 0.00 0.00 | -1.39 -1.39", "O5 | -1.00 2.07 1.97 | -0.02 0.04 0.05 | 0.00 0.00 | -1.40 -1.40", "O6 | -0.50 2.15 -0.89 | -0.04 -0.03 0.05 | 0.00 0.00 | -1.40 -1.40", "O7 | 1.46 1.55 2.93 | 0.03 0.02 0.07 | 0.00 0.02 | -1.34 -1.35", "O8 | -0.47 -3.38 -0.66 | 0.01 0.04 -0.04 | 0.00 0.02 | -1.40 -1.40", "O9 | 0.50 -0.62 -3.20 | -0.01 -0.03 0.00 | 0.00 0.01 | -1.41 -1.41", "O10 | 2.71 -0.96 -1.35 | 0.14 -0.09 -0.06 | 0.00 0.01 | -1.38 -1.37", "Hf4 | -3.97 -2.14 -1.68 | -0.04 0.01 -0.01 | 0.00 0.01 | 2.77 2.75", "O11 | 0.04 2.07 -3.41 | -0.03 -0.04 0.05 | 0.00 0.00 | -1.41 -1.41"]}, "curves_in_HSE06": {"columns": "x | Q in u½Å | the cell's energy in eV above its own minimum, of C_O–La_Hf(-1) | of C_O–La_Hf(-2). Brackets mark a point that the curve leaves out, as one charge's electrons are changing their state there or before it, and a dash one that wasn't obtained.", "points": ["-0.52 | -2.93 | 2.666 | (4.749)", "-0.41 | -2.34 | 1.455 | (3.538)", "-0.30 | -1.68 | 0.637 | (2.717)", "-0.20 | -1.14 | 0.259 | (2.334)", "0.00 | 0.00 | 0.000 | (2.016)", "0.20 | 1.14 | 0.156 | 1.646", "0.40 | 2.27 | 0.501 | 0.988", "0.60 | 3.41 | 0.917 | 0.443", "0.80 | 4.54 | 1.342 | 0.111", "1.00 | 5.68 | 1.763 | 0.000", "1.22 | 6.95 | 2.287 | 0.147", "1.45 | 8.24 | 2.971 | 0.611", "1.68 | 9.52 | 3.893 | 1.406", "1.91 | 10.86 | (5.165) | 2.599"]}, "host_crystal": {"primitive_cell_Å": ["5.1136 0.0000 -0.0068", "0.0000 5.1816 0.0000", "-0.8647 0.0000 5.2237"], "supercell_matrix": [[-1, 2, -1], [1, 2, 1], [2, -1, -1]], "nearest_image_Å": 12.4, "means_over_directions_in_r²SCAN": {"optical_permittivity": 4.55, "static_permittivity": 17.6, "mean_longitudinal_optical_phonon_meV": 83}, "masses_of_one_band_and_valley_in_HSE06": {"electron": {"density_of_states": 1.6, "harmonic_mean": 1.3}, "hole": {"density_of_states": 3.1, "harmonic_mean": 2.7}}}, "notes_on_the_results": {"notes_with_values_in_HSE06_unless_they_name_another_method": ["At the other charge's structure C_O–La_Hf(-1) has a lower electronic state than the one whose values are given: by 0.05 eV in HSE06 (net spin 0 μB), 0.17 eV in DD-r²SCAN (net spin 0 μB), 0.11 eV in HISS (net spin 0 μB) and 0.09 eV in r²SCAN (net spin 0 μB).", "This C_O–La_Hf(-2) lies 0.23 eV above the lowest that was found at that charge, and so is metastable. The level between the two charges' lowest states is at 3.71 eV from the valence band's edge.", "In HSE06, DD-r²SCAN, HISS and r²SCAN the level stops moving along the line before it reaches the valence band. An excited state, which an extended curve may follow, or other motions could still take it there, so this doesn't show that holes are captured slowly."]}, "run_times": ["HSE06 relaxation and search for lower electronic states in our DFT code, 4 runs (144 atoms): 32 to 213 s each on one H100.", "HSE06 in our DFT code: both charges' relaxations, the points of both curves, and the searches for lower electronic states (144 atoms): 349 s on one H100.", "HSE06 relaxation of the perfect supercell, and band edges in the primitive cell, in our DFT code (144 atoms): 19 s on one H200.", "HSE06 electron–phonon couplings with the band edges in our DFT code (144 atoms): 142 s on one H100.", "DD-r²SCAN in our DFT code: both charges' relaxations, the points of both curves, and the searches for lower electronic states (144 atoms): 333 s on one H100.", "DD-r²SCAN relaxation of the perfect supercell, and band edges in the primitive cell, in our DFT code (144 atoms): 17 s on one H200.", "HISS in our DFT code: both charges' relaxations, the points of both curves, and the searches for lower electronic states (144 atoms): 378 s on one H100.", "HISS relaxation of the perfect supercell, and band edges in the primitive cell, in our DFT code (144 atoms): 49 s on one H200.", "r²SCAN in our DFT code: both charges' relaxations, the points of both curves, and the searches for lower electronic states (144 atoms): 1,694 s on 32 vCPUs (Intel Xeon 6975P-C).", "r²SCAN relaxation of the perfect supercell, and band edges in the primitive cell, in our DFT code (144 atoms): 20 s on 32 vCPUs (AMD EPYC)."]}